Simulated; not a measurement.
{"formula": "CdBi2", "space_group": "Pnnm", "property": "optical response and colour of a metal", "method": {"name": "r²SCAN+rVV10", "program": "dft", "known_error": "In our tests on 21 metals, its reflectance near 633 nm missed the measured one by 4 percentage points in the median, but by 19 to 28 in copper, TiN and AuAl₂, and in an earlier test by 38 in VN."}, "notes": ["The spectrum is that of independent particles, without local fields or spin–orbit coupling. The free electrons' damping isn't calculated, but taken as 0.1 eV. The transitions between bands are smeared by 0.1 eV, and their lifetimes, which would smooth peaks and dips, are left out.", "A reflectance is a flat surface's at normal incidence, and the colour is that of its mirror reflection in daylight. They and ε are means over polarisations. The film is free-standing and has that mean ε, and the sunlight is AM1.5G. The sphere is far smaller than the wavelength, and a value for a range is a mean over photon energy. The dip is the lowest clear local minimum from 390 to 750 nm, and its place is only rough.", "The lowest plasmon is taken as the first energy at which ε₁ rises through zero with an ε₂ under 2, or under 5 if that zero is sharp. The strongest peak of energy loss can lie far higher. Over 8 eV ε₁ often grazes zero, so the plasmon can be many eV wide, and another zero could have counted. Its energy hasn't been tested against measurement."], "values": {"unscreened_plasma_energy_of_free_electrons_eV": 6.05, "least_unscreened_plasma_energy_over_polarisations_eV": 4.82, "polarisation_of_plasmon_and_onset": "along c", "lowest_plasmon_eV": 11.57, "interband_onset_eV": null, "reflectance_percent": {"450 nm": 58, "550 nm": 66, "633 nm": 67, "650 nm": 67}, "permittivity_at_633_nm": {"ε1": -12, "ε2": 23}, "dip_in_reflectance": {"wavelength_nm": 420, "reflectance_percent": 56}, "interband_ε2": {"0.5 eV": 39, "0.75 eV": 44, "1 eV": 41, "1.25 eV": 27, "1.5 eV": 25, "2 eV": 21, "3 eV": 14, "5 eV": 5.4}, "plasmonic_quality_−ε1/ε2_at_633_nm": 0.53, "colour_CIELAB": {"L*": 85, "a*": -1, "b*": 6, "C*": 6}, "sunlight_absorbed_by_an_opaque_piece_percent": 32, "daylight_through_a_10_nm_film_percent": 23, "width_of_hyperbolic_range_eV": 0.0, "absorption_of_a_small_sphere_in_water_um2_per_um3": {"400 to 700 nm": 14, "700 to 1350 nm": 4.2}, "mean_interband_ε2_from_800_to_2500_nm": 35}, "structure": {"cell": {"a": 7.193, "b": 7.53, "c": 3.378}, "sites": [["Cd", "2a", 0, 0, 0], ["Bi", "4g", 0.1555, 0.3642, 0]], "relaxed_in": "r²SCAN+rVV10", "starting_structure": "a calculated one from the Open Quantum Materials Database"}, "ground_state": {"method": "r²SCAN+rVV10", "program": "dft", "energy_above_hull_meV_per_atom": 77, "magnetic_order": "none"}, "notes_on_the_results": {"notes": ["The free electrons' plasma energy is 6.05 eV (4.9 along a, 4.8 along b and 7.9 along c). The plasmon is given for light polarised along c, where the crystal conducts best. With the transitions between bands, the lowest plasmon lies at 11.57 eV, where that polarisation's ε₁ rises through zero and ε₂, with the free electrons' part, is 0.63.", "For light polarised along c, the ε₂ of the transitions between bands is already over 1 at 0.3 eV, the lowest energy that is looked at, so no onset is given. A clear window, in which it stays under 1 just above the plasmon, is looked for only where the plasmon lies under 5 eV.", "At 633 nm, by axis, ε is −6.2 + 27i along a, −5.0 + 22i along b and −25 + 20i along c. Depending on the polarisation, it reflects 63% along a, 60% along b and 80% along c, a contrast of 20 points.", "The absorption of a small sphere of it in water has no strong, clear peak between 0.5 and 5 eV, but rises to 99 μm² per μm³ by 5 eV. The sphere's plasmon needs ε₁ near −3.5 and a small ε₂.", "From 1.37 eV to 1.72 eV, ε₁ is negative for one polarisation and positive for another. But to count as hyperbolic it has to be larger in size than ε₂ in both, and no such range is 0.05 eV wide. Within that stretch it comes nearest at 1.48 eV, where ε is 2.9 + 27i along a, −4.6 + 24i along b and −26 + 27i along c.", "The remaining notes are on the crystal's structure and ground state.", "Another structure of this formula, one built by analogy with a form of CdAs₂, in space group I4_122, lies 10 meV per atom below the crystal."]}, "run_times": {"this_property": ["r²SCAN+rVV10 single point with independent-particle optics (6 atoms, 330 k-points, 165-point k-mesh for the optics, 102 bands, k·p interpolation between the k-points): 92 s on 4 vCPUs (AMD EPYC)."]}}